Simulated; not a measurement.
{"formula": "C14H8Cl2N2O2", "space_group": "P2_1/c", "property": "effective masses", "method": {"name": "r²SCAN+rVV10 without spin–orbit coupling or phonons, as the bare bands' conductivity masses, averaged over each edge's carriers at 300 K", "program": "The DFT code and BoltzTraP2 26.3.1"}, "notes": ["A carrier's mass is the harmonic mean over directions.", "The distance to the next band is the least at one k-point, among the states within 0.1 eV of the edge.", "A density-of-states mass gives the effective density of states at 300 K, and can lie under the conductivity mass where a band isn't parabolic.", "Values are capped at 50 mₑ. A heavier mass is only rough, and the interpolation's noise can make it far too light.", "Coordinates of k are in the reciprocal axes of the conventional cell.", "The remaining notes are on the crystal's structure and ground state.", "In a crystal of molecules, the gap in r²SCAN+rVV10 was typically 35 to 45% narrower than by G₀W₀ in our tests."], "caution": "Some of these results are doubtful; see the notes after them.", "values": {"electron_mass_mₑ": 9.9, "electron_masses_by_direction_mₑ": {"along a": 4.8, "along b": 11, "normal to the ab plane": "over 50"}, "electron_density_of_states_mass_mₑ": 11, "effective_density_of_conduction_states_at_300_K_per_cm3": 9.3e+20, "conduction_bottom_at": "zone-boundary point k = (0.5, 0.5, −0.5)", "distance_to_the_next_conduction_band_eV": 0.0, "hole_mass_mₑ": "over 50", "hole_masses_by_direction_mₑ": {"along b": 24, "at 12° from a": "over 50", "at 12° from the normal to the ab plane": "over 50"}, "hole_density_of_states_mass_mₑ": 20, "effective_density_of_valence_states_at_300_K_per_cm3": 2.2e+21, "valence_top_at": "zone-boundary point k = (0.5, 0.5, −0.5)", "distance_to_the_next_valence_band_eV": 0.0}, "structure": {"cell": {"a": 12.559, "b": 3.728, "c": 16.361, "beta": 125.99}, "sites": [["C", "4e", 0.1244, 0.1847, 0.4595], ["C", "4e", 0.1261, 0.1061, 0.3777], ["C", "4e", 0.2229, 0.0744, 0.1285], ["C", "4e", 0.2337, 0.1494, 0.0453], ["C", "4e", 0.2367, 0.1867, 0.381], ["C", "4e", 0.3442, 0.065, 0.049], ["C", "4e", 0.3458, 0.1504, 0.9666], ["H", "4e", 0.0391, 0.1198, 0.4576], ["H", "4e", 0.0416, -0.0228, 0.3118], ["H", "4e", 0.2405, 0.1257, 0.318], ["H", "4e", 0.4283, 0.568, 0.6138], ["O", "4e", 0.1319, 0.1481, 0.1305], ["N", "4e", 0.4532, 0.0827, 0.9625], ["Cl", "4e", 0.3619, 0.6518, 0.7357]], "relaxed_in": "r²SCAN+rVV10", "starting_structure": "a measured one from the Crystallography Open Database"}, "ground_state": {"method": "r²SCAN+rVV10", "program": "dft", "energy_above_hull_meV_per_atom": 362, "magnetic_order": "none"}, "notes_on_the_results": {"notes": ["Electrons, whose edge lies at the zone-boundary point k = (0.5, 0.5, −0.5): 4.84 mₑ along a, 11.0 along b and 180 normal to the ab plane, with a harmonic mean of 9.90. Their density-of-states mass, with all bands and valleys, is 11.1 mₑ. Two bands meet at the edge, to within 5 meV.", "Holes, whose edge lies at the zone-boundary point k = (0.5, 0.5, −0.5): 23.8 mₑ along b, 1300 at 12° from a and 2800 at 12° from the normal to the ab plane, with a harmonic mean of 70. Their density-of-states mass, with all bands and valleys, is 19.8 mₑ. Two bands meet at the edge, to within 5 meV.", "HSE06 puts the conduction bottom at Γ, so the electrons' masses may differ from these.", "HSE06 puts the valence top at zone-boundary point k = (0.5, 0, 0), so the holes' masses may differ from these.", "The remaining notes are on the crystal's structure and ground state.", "Its volume ends 8% smaller than in the measured structure from which it began. The calculation leaves out thermal and zero-point expansion."], "on_the_method": {"known_error": "We have no test on crystals of molecules or on bands as narrow as its electrons' and holes', whose masses depend strongly on the functional, and whose real carriers often hop as small polarons."}}, "run_times": {"this_property": ["r²SCAN+rVV10 single point with band energies, 4 runs (56 atoms, 18 k-points): from 35 s (bands at 28 k-points) to 68 s (bands at 320 k-points) on 16 vCPUs (Intel Xeon), summing to 3.8 min.", "BoltzTraP2, band interpolation and Boltzmann transport (56 atoms, 8 bands, 150 irreducible k-points): 5 s on 4 vCPUs (AMD EPYC).", "Together these used 61 vCPU-minutes."]}}